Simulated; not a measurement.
{"formula": "Na2CaUO4", "space_group": "P2/m", "property": "orbital make-up of the electronic states", "method": {"name": "r²SCAN+U (U = 1 eV on uranium), with Löwdin's projections of the states", "program": "dft", "known_error": "We haven't tested it with a U on an f shell, and without a U another choice of orbitals often changes a share by 10 to 60% of itself, and typically moves a centre by 0.1 eV, or by 0.3 for an early metal's d and 0.7 for a metal's p."}, "notes": ["The DFT code projects the states on free atoms' orbitals, made orthogonal by Löwdin's method, and our own script averages over energy, so counts and shares are approximate.", "A shell's centre is the mean energy of the middle 80% of its filled states, over all its element's atoms, and its marks are the means around their 10% and 90% points. Its count includes its share of the bonds, so a formally empty shell has one too.", "What a shell has below the lowest energy that is counted, as in the 2s bands of N, O and F, is left out, so its count can be short.", "Energies are from the valence-band top, and states are counted down to −12 eV. A shell may have gaps between its marks, so its centre is a mean and needn't be a level. Weight in a distant band can pull a mark far out, and the centre too.", "The U lowers the filled states of the shell that it acts on and raises the empty ones, so these figures depend on its size.", "In reality the 5f states of U are much changed by spin–orbit coupling and by correlation, which are left out, so their figures are only a rough guide.", "The shares of the highest filled and the lowest empty state are means over any states that are degenerate with them. Those within 0.3 eV can differ, since a flatter band nearby can outweigh that state.", "The rest of the states lies in shells that aren't named, such as most elements' outer s, or in no orbital, as between the atoms. Most metals' empty p shells aren't projected on, so their neighbours' counts and shares take in part of that weight.", "The empty d shell of Ca is projected on for the shares, and not for the counts.", "The d shells of Ca and U are wide enough to take in part of the neighbours' states, so their weight in the filled states can be too high.", "The remaining notes are on the crystal's structure and ground state.", "The ground state's moments on uranium are the spins alone, without the orbital moments that spin–orbit coupling brings. The real moments on uranium, and their order, may be quite different, or they may vanish.", "In our tests on UO₂, CeO₂ and CeF₃, the gap in r²SCAN+U was about 1 to 3 eV too narrow (against the measured gaps in Chen and Kaltsoyannis, J. Phys. Chem. C 126, 11426, 2022; Lukens et al., Chemical Science, 2023; and Itoh et al., Journal of Luminescence, 2009).", "With spin–orbit coupling a gap in r²SCAN+U is usually too narrow, so it needn't be nearer the real one than the gap without.", "r²SCAN+U can choose the wrong magnetic order, or give one to a crystal that really has none."], "caution": "The crystal's structure or ground state is in some doubt; see the notes after the results.", "values": {"filled_shells": {"U 6d": {"electrons_per_atom": 1.6, "centre_eV": -5.04, "lower_mark_eV": -5.7, "upper_mark_eV": -4.0}, "U 5f": {"electrons_per_atom": 2.8, "centre_eV": -1.44, "lower_mark_eV": -4.3, "upper_mark_eV": -0.1}, "O 2p": {"electrons_per_atom": 5.0, "centre_eV": -4.23, "lower_mark_eV": -5.3, "upper_mark_eV": -3.3}}, "shares_within_0.3_eV_of_the_valence_band_top_percent": {"U 5f": 89, "O 2p": 7, "U 6d": 2, "Ca 3d": 1, "the rest": 1}, "shares_within_0.3_eV_of_the_conduction_band_bottom_percent": {"U 5f": 78, "O 2p": 7, "Ca 3d": 6, "U 6d": 2, "the rest": 6}, "shares_of_the_highest_filled_state_percent": {"U 5f": 93, "O 2p": 7, "the rest": 1}, "shares_of_the_lowest_empty_state_percent": {"U 5f": 73, "Ca 3d": 17, "O 2p": 6, "the rest": 4}, "other_spins_edge_below_the_valence_band_top_eV": 2.81, "other_spins_edge_above_the_conduction_band_bottom_eV": 0.28, "top_and_bottom_have_opposite_spins": false}, "structure": {"cell": {"a": 5.814, "b": 3.505, "c": 5.933, "beta": 108.96}, "sites": [["Na", "1a", 0, 0, 0], ["Na", "1f", 0, 0.5, 0.5], ["Ca", "1e", 0.5, 0.5, 0], ["U", "1g", 0.5, 0, 0.5], ["O", "2m", 0.2888, 0, 0.743], ["O", "2n", 0.2783, 0.5, 0.2696]], "relaxed_in": "r²SCAN+U (U = 1 eV on uranium)", "starting_structure": "a calculated one from the Alexandria database"}, "ground_state": {"method": "r²SCAN+U", "program": "dft", "energy_above_hull_meV_per_atom": 29, "magnetic_order": "ferromagnetic", "kind_of_order_is_decided_in_this_method": false}, "notes_on_the_results": {"notes": ["The remaining notes are on the crystal's structure and ground state.", "The magnetic order is undecided, since the lowest states are too close to rank with confidence.", "The electrons with a U may settle in several states, and this is the lowest that a search found in this cell."]}, "run_times": {"this_property": ["r²SCAN+U single point with density of states, 2 runs (8 atoms, 175 k-points, 1,600-point k-mesh for the density of states, spin-polarised): 66 to 98 s each on 16 vCPUs (Intel Xeon).", "Of these, the runs added for the analysis of the shells (methods run: r²SCAN+U) used 18 vCPU-minutes.", "Of these, the runs added for the analysis of the band edges (methods run: r²SCAN+U) used 26 vCPU-minutes.", "A calculation may also rest on runs that weren't added for it."]}}